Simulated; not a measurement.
{"formula": "KMoF6", "space_group": "Immm", "property": "magnetic ground state among collinear orders", "method": {"name": "r²SCAN+U (U = 2.7 eV on Mo)", "program": "dft", "known_error": "On oxides and halides with a U in our tests, it told rightly whether a magnet has a net moment or is an antiferromagnet in 158 of 184, missed measured ordered moments by 0.3 μB on average, and gave an order to 10 of 11 that really have none. Its competing phases and elements may have used any of our builds. Put on one zero, their energies agreed within 0.13 meV per atom in nine of ten, but about one magnetic run in fifty ended in another state."}, "notes": ["The moments are spins alone, and a site's is that within a sphere whose radius is about 0.4 of its atom's shortest bond. That holds only a third to three quarters of a 4d or 5d ion's spin.", "A label such as F1 counts that element's sites, in the structure's order.", "The gap in r²SCAN+U may be too narrow, but a U on Mo or W can also open a gap in a crystal that is really a metal.", "A U can give moments to a compound with one d electron that really has none, as it does the metal SrVO₃, and VO₂, whose ions really pair.", "With a U, an order of the d orbitals can distort a crystal far more than it really does."], "caution": "Some of these results are doubtful; see the notes after them.", "structure": {"cell": {"a": 6.294, "b": 6.541, "c": 9.042}, "sites": [["K", "2a", 0, 0, 0], ["Mo", "2c", 0.5, 0.5, 0], ["F", "4i", 0, 0, 0.289], ["F", "8n", 0.294, 0.2918, 0]], "relaxed_in": "r²SCAN+U (U = 2.7 eV on Mo)", "starting_structure": "a guess, made by putting other elements into another crystal's structure, and relaxing or resizing it with learned potentials"}, "values": {"magnetic_order": "ferromagnetic", "kind_of_order_is_decided_in_this_method": false, "net_moment_μB_per_formula_unit": 1.0, "magnetisation_T": 0.063, "site_moments_μB": {"Mo": 0.53, "F1": 0.03}}, "ground_state": {"method": "r²SCAN+U", "program": "dft", "energy_above_hull_meV_per_atom": 20}, "notes_on_the_results": {"notes": ["The lowest orders that were compared lie within 1 meV per magnetic atom of each other, so in this method the crystal would order only below about 10 K, if at all, unless other pairs of spins couple more strongly.", "The crystal's relaxation began in space group Fm-3m with 8 atoms in the primitive cell, and didn't keep that symmetry.", "The crystal lies 20 meV per atom above another structure of this formula, one built by analogy with a form of KCrF₆, in space group P-1.", "The magnetic order is undecided, since the lowest states are too close to rank with confidence. One of them has opposed spins and no net moment, and the values are for another.", "This is the lowest state found from six collinear starts. With the full k-points, and relaxed only where that promised a gain, the best other state, in which the share of Mo–Mo pairs that are opposed is none at 6.29 Å, all at 6.41 Å and none at 6.54 Å, lies within 0.1 meV per Mo of it.", "The electrons with a U may settle in several states, and this is the lowest that a search found in this cell. The orbitals with a U have less symmetry than the starting structure, and the atoms were free to follow. A run that starts from free atoms' orbitals, with high parallel spins, ends instead in a metal. That lies 68 meV per atom above the lowest state that a search of the orbitals finds, with both on a starting guess that a learned potential had relaxed and DFT hadn't."]}}